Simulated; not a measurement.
{"formula": "NaVSi2O6", "space_group": "C2/c", "property": "band gap", "method": {"name": "HSE06, without phonons or spin–orbit coupling", "program": "dft", "known_error": "In our tests on seven magnetic oxides of Ti or V, HSE06's gap was 0.9 to 2.2 eV wider than the measured one."}, "notes": ["Excitations within a partly filled d shell can absorb light far below this gap.", "Coordinates of k are in the reciprocal axes of the conventional cell.", "The remaining notes are on the crystal's structure and ground state.", "r²SCAN+U can choose the wrong magnetic order, or give one to a crystal that really has none."], "values": {"band_gap_eV": 3.36, "gap_type": "indirect, but nearly direct", "valence_top_at": "zone-boundary point k = (0.5, 0.5, 0)", "conduction_bottom_at": "zone-boundary point k = (1, 0, 0)", "least_direct_gap_eV": 3.37, "least_direct_gap_at": "zone-boundary point k = (1, 0, 0)", "sizes_of_the_largest_moments_within_atomic_spheres_μB": {"V": 1.52}}, "structure": {"cell": {"a": 9.657, "b": 8.72, "c": 5.303, "beta": 106.69}, "sites": [["Na", "4e", 0, 0.199, 0.25], ["V", "4e", 0, 0.5935, 0.25], ["Si", "8f", 0.2078, 0.091, 0.7581], ["O", "8f", 0.1165, 0.4189, 0.1479], ["O", "8f", 0.1372, 0.2573, 0.6904], ["O", "8f", 0.1475, 0.01, 0.9852]], "relaxed_in": "r²SCAN+U (U = 1 eV on V)", "starting_structure": "a measured one from the Crystallography Open Database"}, "ground_state": {"method": "r²SCAN+U", "program": "dft", "energy_above_hull_meV_per_atom": 0, "band_gap_eV": 1.77, "magnetic_order": "antiferromagnetic"}, "run_times": {"this_property": ["HSE06 single point with band energies (20 atoms, 36 k-points, bands at 5 k-points, spin-polarised): 90 s on 16 vCPUs (AMD EPYC)."]}}